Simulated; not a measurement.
{"formula": "Cu2CdGeS4", "space_group": "Pmn2_1", "property": "point defect", "of": {"defect": "Cu vacancy"}, "method": {"name": "DD-RSH-CAM supercell at one k-point, with the atoms held where r²SCAN left them after a search in PBEsol, and corrected for its size", "program": "VASP 6.6.1, with our DFT code for the band gap and the permittivities, and pydefect 0.10.1 for the correction", "known_error": "This sort of defect wasn't checked systematically, but donors' levels deeper than 0.1 eV were 0.4 eV from measured ones on average, and anion vacancies' 0.2 eV."}, "notes": ["Charges from +1 to −1 were calculated, in a supercell of 64 atoms whose images lie 11.9 Å apart. There, at one mean-value k-point, away from Γ, VASP relaxed six defect structures with PBEsol, and then, with r²SCAN, the best at each charge that the defect held. A relaxation stops, often at its first step in the second functional, once it is predicted to gain under 4 meV more in the first or 8 meV in the second, and that gain is counted. One that runs out of steps may have up to 50 meV left. The size correction (after Kumagai and Oba) uses a static permittivity of 9.8 to 10.7 by axis.", "A shallow level's depth isn't the hybrid's own, since the model takes its mass and permittivity from the study in r²SCAN.", "The remaining notes are on the crystal's structure and ground state.", "r²SCAN puts Cu's and Ag's filled d levels too high, so such a compound's gap is typically 0.6 to 1.1 eV too narrow, and can close."], "caution": "Some of these results are doubtful; see the notes after them.", "values": {"host_band_gap_eV": 2.23, "stable_charges": [0, -1], "transition_levels": [{"charges": "0/-1", "above_valence_band_eV": 0.09, "below_conduction_band_eV": 2.14, "kind": "shallow acceptor"}]}, "structure": {"cell": {"a": 7.698, "b": 6.536, "c": 6.293}, "sites": [["Cu", "4b", 0.2494, 0.172, 0], ["Cd", "2a", 0, 0.3423, 0.498], ["Ge", "2a", 0, 0.6776, 0.9958], ["S", "2a", 0, 0.3451, 0.9027], ["S", "2a", 0, 0.7047, 0.3523], ["S", "4b", 0.2304, 0.8449, 0.863]], "relaxed_in": "r²SCAN", "starting_structure": "a measured one from the Crystallography Open Database"}, "ground_state": {"method": "r²SCAN", "program": "our DFT code", "energy_above_hull_meV_per_atom": 0, "magnetic_order": "none"}, "notes_on_the_results": {"notes": ["VASP then ran DD-RSH-CAM on two of the defect's structures and on the perfect cell, with the atoms held. Those are the states that were stable in r²SCAN or might become so, and the hybrid hasn't tested any other charge. The valence-band top is the perfect cell's highest level, moved by r²SCAN's step from its k-point to the true top, and the gap of 2.2 eV is DD-RSH-CAM's by our DFT code. DD-RSH-CAM's share of exact exchange falls from 100% at short range to 13% at long range, which is the inverse of the crystal's electronic permittivity, and is half way between at 0.4 Å. In our tests DD-RSH-CAM gives Cu₂O its measured gap, but makes those of CuCl, CuBr and CuI 0.5 to 0.8 eV too wide.", "As the Fermi level rises through the gap, the defect's charge goes from 0 to −1. (0/−1) is shallow: no deeper state of its hole was found, and a hydrogen-like model with a calculated band mass of 0.68 free-electron masses binds it by roughly 0.087 eV. No positive state was found to be stable in the gap.", "Counting from the valence-band top, the study from r²SCAN's energies, in HSE06's gap of 1.7 eV, has (0/−1) shallow, about 0.087 eV from the valence-band top by a hydrogen-like model.", "At a charge of −1, its 4 nearest S (at first 2.30 Å away) move about 0.05 Å inwards.", "In DD-RSH-CAM some of the charge is in a band at a charge of 0, so that state is left out.", "These further numbers aren't settled. A state at a charge of 0 isn't counted, since some of the charge is in a band. If it is counted, then by DD-RSH-CAM's own states, at 0 and −1, (0/−1) lies 0.25 eV above the valence-band top. The energy of so spread a hole depends on the cell. At its one k-point, the perfect crystal's highest filled level lies 0.13 eV below the valence-band top, and the hole gains up to 0.22 eV by exchange with itself."]}, "run_times": {"this_property": ["Our DFT code, r²SCAN DFPT permittivity and Born charges with their ground state (16 atoms, 72 k-points, 504-point k-mesh for the density and further k-points of its own for the field's response): 3.6 min on 16 vCPUs (AMD EPYC).", "Our DFT code, RPA@r²SCAN dielectric matrix at one q-point with its ground state (16 atoms, 2 k-points, 1,321 empty bands, 150 eV screening cutoff): 35 s on 16 vCPUs (AMD EPYC).", "Our DFT code, DD-RSH-CAM single point (16 atoms, 54 k-points): 3.0 min on 16 vCPUs (AMD EPYC).", "Our DFT code, r²SCAN single point (16 atoms, 36 k-points): 9 s on 4 vCPUs (AMD EPYC).", "Our DFT code, HSE06 single point (16 atoms, 54 k-points): 75 s on 16 vCPUs (AMD EPYC).", "Our DFT code, r²SCAN single point with band energies (16 atoms, 64 k-points, bands at 4 k-points): 14 s on 4 vCPUs (AMD EPYC).", "Our DFT code, r²SCAN DFPT Γ-point phonons, permittivity and Born charges with their ground state (16 atoms, 72 k-points, 504-point k-mesh for the density and further k-points of its own for the field's response): 3.0 min on 16 vCPUs (AMD EPYC).", "pydefect, finite-size charge corrections, 6 runs: 2 to 3 s each on 4 vCPUs, summing to 16 s.", "Its runs, timed or not, include those on the perfect crystal, and the semilocal search for the defect's structures."]}}